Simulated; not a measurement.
{"formula": "PbNpF6", "space_group": "Fm-3m", "property": "Mössbauer parameters", "of": {"nucleus": "237Np"}, "method": {"name": "r²SCAN", "program": "dft", "known_error": "In our tests its isomer shifts missed 6 measured ones by 6 mm/s on average, of a range of 92."}, "notes": ["The parameters are for atoms at rest. They are calculated with harder PAW data than usual. Velocities are for the γ ray of 59.54 keV. They are calculated without the U, on the structure and in the magnetic order that r²SCAN+U gave.", "The isomer shift is against NpAl₂, from the density at the nucleus by a straight line that is fitted to the measured shifts of 6 sites. So few sites, of which only one is in a metal, make the known error itself unsure. The one of Np(VI) was missed by 16 mm/s when it was left out of the fit.", "The remaining notes are on the crystal's structure and ground state.", "The ground state's moments on neptunium are the spins alone, without the orbital moments that spin–orbit coupling brings. The real moments on neptunium, and their order, may be quite different, or they may vanish.", "With spin–orbit coupling a gap in r²SCAN+U is usually too narrow, so it needn't be nearer the real one than the gap without.", "r²SCAN+U can choose the wrong magnetic order, or give one to a crystal that really has none."], "caution": "The crystal's structure or ground state is in some doubt; see the notes after the results.", "structure": {"cell": {"a": 9.249}, "sites": [["Pb", "4a", 0, 0, 0], ["Np", "4b", 0.5, 0.5, 0.5], ["F", "24e", 0.2649, 0, 0]], "relaxed_in": "r²SCAN+U (U = 1 eV on Np)", "starting_structure": "a calculated one from the Alexandria database"}, "values": {"sites": {"Np": {"isomer_shift_mm_per_s": -5, "quadrupole_coupling_mm_per_s": 0}}}, "ground_state": {"method": "r²SCAN+U", "program": "dft", "energy_above_hull_meV_per_atom": 74, "magnetic_order": "ferromagnetic", "kind_of_order_is_decided_in_this_method": false}, "notes_on_the_results": {"notes": ["No hyperfine field is given, since at Np it usually comes mostly from the 5f electrons' orbital moment, which needs spin–orbit coupling.", "The remaining notes are on the crystal's structure and ground state.", "The magnetic order is undecided, since the lowest states are too close to rank with confidence.", "The gap depends on the order: in r²SCAN+U and on the same k-points, another state, with opposed spins and no net moment, has a gap that is 0.11 eV wider.", "The electrons with a U may settle in several states, and this is the lowest that a search found in this cell."]}, "run_times": {"this_property": ["r²SCAN single point, 2 runs (8 atoms, spin-polarised): 13 s (4×4×4 k-mesh) and 20 s (6×6×6 k-mesh) on 4 vCPUs (Intel Xeon).", "r²SCAN single point with electric field gradients (8 atoms, 6×6×6 k-mesh, spin-polarised, 800 eV cutoff): 49 s on 4 vCPUs (Intel Xeon).", "Together these used 5.5 vCPU-minutes."]}}